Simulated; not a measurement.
{"formula": "K4OsO6", "space_group": "R-3c", "property": "core-level binding energy in X-ray photoemission", "of": {"line": "O 1s"}, "method": {"name": "HSE06 without the valence electrons' spin–orbit coupling, with a core electron taken out of one atom in a supercell of 44 atoms, and the valence electrons relaxed (ΔSCF)", "program": "dft", "known_error": "In our tests without moments, this calculation in HSE06 missed 25 measured lines of B to Ti by 0.45 eV on average, mostly on the low side."}, "notes": ["The hole leaves the supercell charged. The DFT code adds 0.71 eV for its periodic images, with the electrons' permittivity of 3.2 to 3.3 that it gives in r²SCAN.", "Counted from the valence band's top, an energy tells as much of that top as of the atom's charge, and a spectrum that is counted from the Fermi level would lie higher.", "The energies are the calculation's own, with no measured line to set their scale. In the supercell, the DFT code's search for a lower state of the electrons was off. Satellites, vibrations and surfaces are left out.", "The remaining notes are on the crystal's structure and ground state.", "The gap in r²SCAN is typically 20 to 30% too narrow, by our tests.", "With spin–orbit coupling a gap in r²SCAN is usually too narrow, so it needn't be nearer the real one than the gap without."], "structure": {"cell": {"a": 10.046, "c": 12.797}, "sites": [["K", "6a", 0, 0, 0.25], ["K", "18e", 0.3563, 0, 0.25], ["Os", "6b", 0, 0, 0], ["O", "36f", 0.0178, 0.1589, 0.4159]], "relaxed_in": "r²SCAN", "starting_structure": "a calculated one from the Alexandria database"}, "values": {"binding_energy_from_the_valence_band_top_eV": 526.23, "counted_from": "the valence band's top"}, "ground_state": {"method": "r²SCAN", "program": "dft", "energy_above_hull_meV_per_atom": 0, "magnetic_order": "none"}, "notes_on_the_results": {"notes": ["The same calculation in plain r²SCAN gives 527.61 eV. Part of that difference is the core's own, and alike in all of the element's crystals."]}, "run_times": {"this_property": ["HSE06 single point (22 atoms, 16 k-points): 61 s on 16 vCPUs (Intel Xeon).", "r²SCAN DFPT permittivity and Born charges with their ground state (22 atoms, 54 k-points, further k-points of its own for the field's response): 48 s on 4 vCPUs (Intel Xeon 6975P-C).", "pydefect, image-charge correction: 2 s on 4 vCPUs (AMD EPYC).", "HSE06 ΔSCF core-level binding energy from a ground state and a spin-polarised core-hole run (44 atoms, 2×2×2 k-mesh): 18 min on 32 vCPUs (Intel Xeon).", "r²SCAN single point (22 atoms, 16 k-points): 11 s on 4 vCPUs (Intel Xeon).", "r²SCAN ΔSCF core-level binding energy from a ground state and a spin-polarised core-hole run (44 atoms, 2×2×2 k-mesh): 85 s on 16 vCPUs (Intel Xeon).", "Together these used 10 vCPU-hours."]}}